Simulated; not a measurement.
{"formula": "Ti2RhAu", "space_group": "I4/mmm", "property": "altermagnetism and spin splitting", "method": {"name": "r²SCAN", "program": "dft", "known_error": "Its classing of a given order agreed with a second analysis for all 137 antiferromagnets in our tests, so it is as sure as the calculated order and structure."}, "notes": ["The values leave out spin–orbit coupling.", "The remaining notes are on the crystal's structure and ground state.", "r²SCAN can give a metal moments that are too large, or that the real one lacks, and can choose the wrong order."], "structure": {"cell": {"a": 4.01, "c": 7.753}, "sites": [["Ti", "4d", 0, 0.5, 0.25], ["Rh", "2a", 0, 0, 0], ["Au", "2b", 0, 0, 0.5]], "relaxed_in": "r²SCAN", "starting_structure": "a calculated one from the Alexandria database"}, "values": {"is_altermagnet": false, "largest_spin_moment_within_a_sphere_μB": 0.6}, "ground_state": {"method": "r²SCAN", "program": "dft", "energy_above_hull_meV_per_atom": 69, "magnetic_order": "antiferromagnetic"}, "notes_on_the_results": {"notes": ["In the calculated order, spins are parallel out to 2.84 Å, and opposed in all of the Ti–Ti pairs at 3.88 Å and in none at 4.01 Å. The real crystal's pattern can be another.", "It isn't an altermagnet, since a translation takes one spin's atoms to the other's, which makes the two spins' bands the same at every k-point. None of the orders that were searched is one."]}}